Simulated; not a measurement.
{"series": "Al(CH3)3Br* → Al(CH3)3* + Br* on Al₃Ta(110)", "what_changes": "the layer that covers the face", "about": "These values are gathered from the members' own records, and the series may have further members that aren't given here. A pair of members is compared in the methods that have both. The methods disagree on it if two put it in opposite orders, each by more than any stated margin, and it's otherwise too close to tell if one is within that margin. Signs are counted likewise. A percentage is null where the mean size is within the margin. Agreement between methods doesn't show that they're right.", "quantities": [{"quantity": "the top above the reactants, in eV", "methods_and_checks": ["Plane-wave PAW DFT. rev-vdW-DF2 made the structures and vibrations, from starts that learned potentials proposed, and r²SCAN+rVV10, optB88-vdW and RPBE are single points on those structures. optB88-vdW is close kin to rev-vdW-DF2, so their agreement shows little. RPBE has no dispersion, so it binds large fragments too weakly, to the slab and to each other. A star marks what is adsorbed. Energies are electronic, with no zero-point energy unless they say so. PET-MAD ran with D3 dispersion. A covered cell keeps its whole layer, and no barrier to getting through that is counted. Against 15 barriers of small molecules on Ru, Rh, Ir and NiAl, derived from measurements (three are those of functionals that match molecular beams, one of them RPBE), the mean absolute error was 0.41 eV (46% of the mean size) in rev-vdW-DF2, 0.50 (55%) in r²SCAN+rVV10, 0.35 (39%) in optB88-vdW and 0.16 (18%) in RPBE. On average rev-vdW-DF2 put the 7 from the gas 0.56 eV (77%) too low, the 5 splittings on the surface 0.29 eV (31%) too low and the 3 recombinations 0.28 eV (22%) too high. In rev-vdW-DF2, 29 differences between them of over 0.2 eV (0.87 on average) were 58% off, and 86% had the right sign. So rev-vdW-DF2 missed our pass mark (0.2 eV and 25%, with differences under 50% off and 85% right in sign). RPBE met it. Trends between faces are barely tested. No measured case had a halogen, a precursor or a large ligand, or was on Mo or a silicide. That check is of clean faces. Among spectators only two values were checked, water's binding among O on Ru and CO's barrier to burning among O on Rh (with 0.44 of a layer, against the measured 0.5), and the mean absolute error was 0.18 eV (20% of the mean size) in rev-vdW-DF2, 0.33 (37%) in r²SCAN+rVV10, 0.18 (21%) in optB88-vdW and 0.27 (30%) in RPBE. These are too few for a pass."], "members": [{"member": "none", "note": "On the lowest proposed path DFT couldn't converge this step's saddle, so the barrier is only an estimate, which may be too high or too low.", "rev-vdW-DF2": 0.29, "r²SCAN+rVV10": 0.33, "optB88-vdW": 0.29, "RPBE": 0.2}, {"member": "C*, 12 in the cell, or 8.6 a nm²", "note": "Its own record lists doubts.", "rev-vdW-DF2": 0.64, "r²SCAN+rVV10": 0.77, "optB88-vdW": 0.64, "RPBE": 0.94}], "agreement": {"margin": 0.05, "all methods but RPBE": {"on_each_member's_sign": {"agree": 2, "disagree": 0}, "on_each_pair's_order": {"agree": 1, "disagree": 0}}, "all methods": {"on_each_member's_sign": {"agree": 2, "disagree": 0}, "on_each_pair's_order": {"agree": 1, "disagree": 0}}, "r²SCAN+rVV10 against rev-vdW-DF2": {"on_each_member's_sign": {"agree": 2, "disagree": 0}, "on_each_pair's_order": {"agree": 1, "disagree": 0}, "mean_difference": 0.085, "mean_absolute_difference_as_percent_of_the_mean_size": 18.3, "mean_absolute_difference_in_changes_between_members_as_percent_of_their_mean_size": 25.7}, "optB88-vdW against rev-vdW-DF2": {"on_each_member's_sign": {"agree": 2, "disagree": 0}, "on_each_pair's_order": {"agree": 1, "disagree": 0}, "mean_difference": 0.0, "mean_absolute_difference_as_percent_of_the_mean_size": 0.0, "mean_absolute_difference_in_changes_between_members_as_percent_of_their_mean_size": 0.0}, "RPBE against rev-vdW-DF2": {"on_each_member's_sign": {"agree": 2, "disagree": 0}, "on_each_pair's_order": {"agree": 1, "disagree": 0}, "mean_difference": 0.105, "mean_absolute_difference_as_percent_of_the_mean_size": 41.9, "mean_absolute_difference_in_changes_between_members_as_percent_of_their_mean_size": 111.4}}}]}